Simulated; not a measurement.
{"material": "amorphous Co₆₅B₃₅", "nominal_atomic_percent": {"B": 35.0, "Co": 65.0}, "how_its_cells_were_made": "The learned potential PET-OMat-S 1.0 cooled 4 melts of about 100 atoms (starting temperature 2400 to 2600 K) at 66 to 71 K/ps, with its pressure corrected to DFT's, to 45% of their starting temperature, and then to 300 K in a few ps. VASP, in r²SCAN at one k-point, with collinear spin from a ferromagnetic start, then relaxed each glass's atoms and volume at 0 K. So fast a quench leaves more disorder than a real glass has, and the composition may really crystallise or unmix.", "cell": "Number 3 of 4. One cell's values scatter about the glass's.", "atoms_in_the_cell": {"B": 35, "Co": 65}, "structure": {"method": "A learned potential's quench, relaxed in r²SCAN by VASP.", "cubic_cell_side_angstrom": 9.59, "positions_angstrom": {"B": [[1.23, 5.67, 3.44], [1.48, 6.16, 6.74], [8.67, 8.6, 4.99], [5.08, 5.38, 5.69], [1.8, 8.98, 3.66], [2.9, 5.07, 3.59], [6.16, 0.34, 2.78], [7.61, 9.16, 3.58], [4.0, 7.43, 2.27], [6.51, 3.51, 2.75], [1.5, 3.42, 7.84], [9.09, 8.03, 1.81], [1.37, 2.4, 1.07], [6.3, 4.62, 1.02], [3.25, 2.84, 3.09], [3.5, 0.32, 9.06], [6.5, 2.6, 8.35], [4.57, 1.76, 6.36], [0.66, 7.52, 7.53], [9.12, 5.07, 9.48], [0.1, 0.78, 8.4], [7.91, 3.06, 4.63], [4.63, 5.68, 7.37], [2.12, 2.65, 4.57], [3.14, 3.29, 8.65], [8.18, 1.84, 1.02], [4.85, 9.45, 6.36], [9.56, 2.17, 2.22], [3.69, 6.14, 9.13], [8.94, 4.26, 5.59], [2.46, 0.43, 0.92], [7.19, 8.32, 9.0], [5.86, 8.1, 0.56], [8.19, 6.71, 2.71], [8.4, 1.32, 7.27]], "Co": [[9.46, 0.14, 3.16], [7.26, 4.47, 8.82], [2.77, 5.8, 1.5], [7.54, 6.75, 0.83], [7.62, 9.32, 1.46], [8.2, 1.0, 5.25], [3.64, 8.06, 0.36], [0.28, 0.76, 0.81], [5.97, 7.97, 2.6], [4.01, 3.84, 4.71], [5.18, 0.43, 0.92], [5.3, 3.7, 6.89], [1.41, 4.16, 0.12], [4.57, 1.92, 8.45], [2.86, 2.73, 6.53], [1.39, 0.73, 5.17], [5.1, 6.25, 1.13], [4.56, 4.22, 2.24], [7.24, 7.1, 4.55], [6.56, 4.52, 4.73], [5.32, 7.38, 6.14], [3.31, 7.47, 7.54], [6.36, 1.11, 6.92], [1.45, 6.54, 9.09], [9.19, 8.33, 9.36], [7.59, 1.85, 2.93], [1.51, 8.31, 1.63], [5.07, 1.95, 2.84], [3.67, 8.52, 4.95], [6.02, 9.4, 4.76], [7.55, 0.78, 8.96], [0.29, 6.01, 1.56], [9.18, 6.51, 5.86], [1.89, 1.37, 2.77], [6.99, 5.66, 6.69], [2.79, 4.99, 7.71], [3.19, 6.08, 5.58], [9.09, 2.74, 8.91], [6.72, 5.49, 2.71], [1.38, 4.48, 5.24], [3.68, 9.35, 2.64], [7.31, 8.47, 6.85], [7.71, 3.18, 6.72], [9.51, 9.2, 6.83], [0.14, 7.41, 3.66], [6.3, 2.59, 0.76], [0.08, 4.74, 7.5], [0.12, 2.58, 4.14], [1.44, 3.84, 2.56], [6.04, 2.27, 4.92], [8.41, 6.61, 8.2], [5.26, 9.04, 8.28], [4.77, 4.36, 9.18], [2.53, 7.14, 3.5], [3.69, 1.3, 4.63], [8.38, 3.95, 1.5], [0.43, 2.3, 6.6], [3.05, 0.32, 6.97], [3.42, 2.39, 1.04], [8.94, 5.01, 3.74], [5.86, 6.74, 8.53], [1.56, 8.0, 5.67], [4.75, 6.19, 3.8], [1.89, 1.75, 8.81], [1.69, 8.96, 8.69]]}}, "density": {"method": "The volume that VASP's r²SCAN gave after the learned potential's quench.", "known_error": "Against 31 measured amorphous metals it was 3% high on average, and its root-mean-square error in a change was 9%.", "g_per_cm3": 7.92}}